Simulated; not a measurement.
{"material": "amorphous SiO₂/largely crystalline HfO₂ with an oxide layer of 75% Sn and 25% Ga", "family": "dipole layers between amorphous silica and largely crystalline hafnia", "design": {"dopant": "Sn", "codopant": "Ga", "share": 25}, "added_cations_1e14_per_cm2": {"Ga": 1.81, "Sn": 5.44}, "method": "Learned potentials made this structure. NEP89 quenched the two films, and PET-MAD relaxed them, and then, with every mass set to 25 u, melted the middle of the stack at 5000 K, held it at 3200 K for 4.5 ps, cooled it to 1400 K in 9 ps and then to 100 K, and relaxed it. r²SCAN at 500 eV (PAW, Γ point, dipole correction) then relaxed it for up to 12 steps, towards 0.12 eV/Å. Atoms tagged 0 stayed where the potentials put them, and those tagged 2 moved as one body. The undoped stacks' and crystalline oxides' values were calculated beforehand in the DFT code, with the same PAW files. A threshold shift is the vacuum step of a blank, which is the same stack with a layer of HfO₂, less this stack's.", "check_against_measurements": "This method missed its check: for six elements, differences between mean shifts were 0.32 V off, where 0.25 was allowed and predicting no change gives 0.44. That supports a large change's direction, and not its size. The other quantities are unchecked. No measured shift was compared for Ga. No measured shift was compared for Sn.", "limits": "There is no silicon channel, gate metal or fixed charge, and the layer was put at the interface by hand. The potentials have no explicit long-range electrostatics. PET-MAD's energies favour large dipoles more than r²SCAN's do, so it probably exaggerates differences between layers. The slab's free faces can set its gap. The melt's height is fixed by an assumed volume for each oxide, which the added thickness mostly repeats.", "note": "This is one small glass. Its step scatters from glass to glass by 0.6 to 1.2 V, depending on the layer, so only the mean of many is a prediction. A state's shares are as the DFT code divides it among the atoms, and another division would give other shares.", "zero_of_the_shifts": "The blank only adds HfO₂ to HfO₂, which should shift nothing, yet its vacuum step lies 0.26 ± 0.05 V from that of the stack with no layer, for an unknown cause. So the zero of these shifts is unsure by about that much, and those from the blank were mostly more negative than the measured ones.", "threshold_shift_of_all_cells_V": {"mean": 0.114, "standard_error": 0.069, "cells": 120, "mean_from_the_stack_with_no_layer": 0.375}, "r2SCAN": {"vacuum_step_hafnia_less_silica_eV": -0.891, "slab_gap_eV": 3.075, "highest_filled_state_shares": {"O": 0.94, "Si": 0.0, "Hf": 0.06, "Sn": 0.0, "Ga": 0.0}, "lowest_empty_state_shares": {"O": 0.59, "Si": 0.08, "Hf": 0.04, "Sn": 0.28, "Ga": 0.01}, "threshold_shift_V": -0.753, "largest_force_left_eV_per_angstrom": 0.099, "dopants": {"Ga": {"effective_coordination_number": 4.82, "oxygen_bond_angstrom": 1.897, "share_of_its_oxygens_on_Si": 0.3, "share_of_its_oxygens_on_Hf": 0.7}, "Sn": {"effective_coordination_number": 5.21, "oxygen_bond_angstrom": 2.034, "share_of_its_oxygens_on_Si": 0.42, "share_of_its_oxygens_on_Hf": 0.58}}, "Si_O_Si_bridges": 39, "oxygens_on_one_Si": 17, "O_O_bonds": 0}, "structure_from_the_learned_potentials": {"cell_angstrom": [10.5, 10.5, 29.0], "elements": "O Si Si O O Si Si O O Si O O Si O O O O O Si O O O O O O O O O Si O O Si O O O Si Si O O O Si O O O Si O O Si O O Si Si Si O Si O O O O Si O O Si Si Si O Si Si O O O O O O Hf O Hf Hf O O O O Hf Hf O Hf O O O O O O Hf Hf O O Hf Hf O O Hf O O Hf Hf O O O O Hf Hf O O Hf O O Hf O O O O O Hf O O Hf O Hf O Hf O O O O Hf O O O Hf O O O O Hf Sn O O Sn O O O O Ga O O O Sn O Sn Sn O O O Sn O O Ga", "tags": "01110100000101101000111101010101000000001111011110100011100101011101100111221122212122111222121122112212222111121121112212121211122222121122112111111111111111111111111", "positions_angstrom": [[0.079, 10.281, 7.739], [6.965, 0.839, 11.356], [7.969, 4.929, 11.001], [0.898, 3.852, 9.91], [1.404, 2.57, 7.535], [7.835, 2.394, 9.014], [5.028, 10.358, 7.103], [2.867, 2.865, 5.425], [10.083, 4.404, 7.759], [9.795, 4.608, 6.147], [2.537, 8.238, 8.507], [6.862, 1.42, 9.851], [1.362, 2.436, 5.914], [0.567, 8.852, 10.2], [3.644, 10.16, 11.0], [9.0, 10.304, 5.58], [9.409, 5.668, 10.625], [5.268, 10.115, 8.682], [1.043, 3.939, 8.335], [8.203, 4.44, 5.796], [8.683, 9.35, 9.668], [6.641, 5.874, 10.756], [0.756, 4.568, 12.277], [9.46, 1.73, 13.971], [4.459, 1.349, 6.8], [9.226, 9.634, 14.376], [0.972, 0.906, 5.523], [4.928, 7.893, 10.263], [0.024, 10.211, 6.102], [5.098, 5.572, 14.822], [4.045, 9.175, 6.57], [3.183, 0.317, 12.462], [6.815, 3.069, 7.579], [0.403, 8.743, 5.58], [2.076, 5.134, 7.94], [9.358, 0.05, 8.791], [3.682, 5.298, 8.162], [0.218, 3.483, 5.387], [10.279, 6.094, 5.697], [7.656, 1.917, 5.46], [5.069, 6.341, 10.761], [7.513, 8.434, 16.297], [8.117, 4.485, 12.535], [2.435, 9.663, 13.367], [0.621, 7.326, 6.32], [4.166, 5.437, 9.717], [6.156, 9.95, 11.214], [4.943, 9.528, 10.231], [9.285, 8.008, 12.107], [2.228, 7.192, 6.11], [2.918, 7.478, 19.006], [4.264, 2.882, 6.271], [7.805, 0.562, 6.325], [8.265, 0.832, 7.87], [8.508, 0.45, 13.782], [2.266, 1.616, 12.044], [7.944, 3.749, 9.887], [6.435, 10.212, 6.321], [4.238, 3.925, 7.528], [4.106, 5.247, 13.594], [4.31, 6.599, 7.409], [1.305, 6.427, 10.232], [3.308, 7.849, 7.119], [0.437, 5.141, 10.812], [1.182, 7.672, 9.2], [9.407, 1.513, 9.59], [7.058, 3.302, 6.008], [9.612, 8.808, 10.859], [4.427, 6.168, 12.268], [5.545, 3.432, 5.392], [0.199, 7.421, 7.905], [6.498, 2.078, 12.239], [1.599, 7.783, 19.884], [4.676, 2.829, 15.638], [4.171, 3.975, 22.087], [0.289, 3.977, 23.562], [5.811, 5.637, 19.472], [8.689, 7.564, 17.874], [5.587, 5.73, 21.605], [3.057, 5.724, 21.799], [2.731, 0.473, 23.61], [9.92, 6.474, 14.653], [6.835, 2.224, 23.188], [6.368, 9.459, 19.594], [8.308, 5.725, 21.8], [6.836, 9.223, 23.188], [1.695, 0.305, 19.219], [0.9, 2.166, 17.366], [7.003, 0.784, 19.921], [7.98, 7.473, 23.612], [5.54, 3.978, 23.56], [5.584, 2.227, 21.602], [1.013, 5.754, 15.901], [1.586, 9.222, 23.189], [6.797, 3.982, 18.882], [9.764, 3.947, 19.882], [1.586, 5.723, 23.19], [4.172, 7.475, 22.089], [9.779, 0.585, 19.982], [7.374, 5.682, 16.392], [1.586, 2.224, 23.188], [0.29, 0.477, 23.561], [5.518, 9.972, 17.858], [9.423, 3.974, 22.088], [9.422, 7.476, 22.088], [0.289, 7.479, 23.564], [0.335, 2.228, 21.604], [4.845, 5.175, 17.712], [1.569, 2.351, 14.711], [0.509, 5.651, 19.485], [6.175, 3.894, 16.755], [3.058, 9.224, 21.8], [4.757, 8.435, 15.178], [7.329, 0.09, 16.835], [7.981, 0.473, 23.61], [1.696, 3.854, 19.502], [0.238, 9.351, 19.43], [4.441, 4.012, 20.004], [2.73, 7.471, 23.612], [3.057, 2.226, 21.799], [6.458, 1.95, 17.421], [8.308, 9.225, 21.8], [2.942, 9.066, 15.192], [2.732, 3.974, 23.613], [2.409, 6.029, 18.488], [9.421, 0.475, 22.087], [4.477, 0.436, 19.997], [5.745, 2.186, 19.42], [10.29, 5.994, 17.6], [4.171, 0.475, 22.087], [5.539, 0.479, 23.56], [0.337, 5.729, 21.605], [8.308, 2.226, 21.798], [5.539, 7.478, 23.563], [3.46, 0.074, 18.295], [0.336, 9.228, 21.604], [7.084, 0.633, 14.671], [2.338, 4.31, 16.684], [6.836, 5.723, 23.189], [5.586, 9.228, 21.605], [4.3, 7.314, 19.882], [9.987, 4.157, 15.426], [7.982, 3.973, 23.612], [0.398, 2.251, 19.429], [6.206, 7.159, 15.43], [4.342, 0.783, 13.508], [8.986, 1.085, 16.801], [8.392, 5.008, 14.434], [4.221, 3.656, 13.084], [2.522, 5.157, 14.064], [1.858, 7.489, 15.604], [2.954, 0.328, 16.296], [9.032, 7.916, 13.955], [10.296, 8.704, 17.644], [9.572, 7.376, 19.873], [6.915, 7.262, 19.085], [5.662, 2.2, 13.979], [7.069, 3.496, 14.921], [10.192, 2.2, 15.739], [2.801, 2.385, 16.299], [8.334, 0.26, 12.129], [3.123, 8.621, 17.892], [3.77, 2.26, 18.143], [2.107, 3.321, 13.025], [7.467, 6.883, 13.898], [8.059, 9.476, 18.498], [3.212, 4.278, 18.475]]}, "structure_after_r2SCAN": {"cell_angstrom": [10.5, 10.5, 29.0], "elements": "O Si Si O O Si Si O O Si O O Si O O O O O Si O O O O O O O O O Si O O Si O O O Si Si O O O Si O O O Si O O Si O O Si Si Si O Si O O O O Si O O Si Si Si O Si Si O O O O O O Hf O Hf Hf O O O O Hf Hf O Hf O O O O O O Hf Hf O O Hf Hf O O Hf O O Hf Hf O O O O Hf Hf O O Hf O O Hf O O O O O Hf O O Hf O Hf O Hf O O O O Hf O O O Hf O O O O Hf Sn O O Sn O O O O Ga O O O Sn O Sn Sn O O O Sn O O Ga", "tags": "01110100000101101000111101010101000000001111011110100011100101011101100111221122212122111222121122112212222111121121112212121211122222121122112111111111111111111111111", "positions_angstrom": [[0.079, 10.281, 7.739], [6.93, 0.854, 11.266], [7.948, 4.984, 10.867], [0.901, 3.896, 9.913], [1.404, 2.57, 7.535], [7.821, 2.39, 8.977], [5.028, 10.358, 7.103], [2.867, 2.865, 5.425], [10.083, 4.404, 7.759], [9.795, 4.608, 6.147], [2.537, 8.238, 8.507], [6.814, 1.418, 9.765], [1.362, 2.436, 5.914], [0.535, 8.917, 10.168], [3.573, 10.18, 10.908], [9.0, 10.304, 5.58], [9.369, 5.733, 10.462], [5.268, 10.115, 8.682], [1.043, 3.939, 8.335], [8.203, 4.44, 5.796], [8.656, 9.334, 9.615], [6.625, 5.916, 10.6], [0.617, 4.641, 12.232], [9.408, 1.854, 13.743], [4.459, 1.349, 6.8], [9.229, 9.774, 14.256], [0.972, 0.906, 5.523], [4.911, 7.923, 10.18], [0.024, 10.211, 6.102], [5.054, 5.62, 14.708], [4.045, 9.175, 6.57], [3.117, 0.402, 12.338], [6.815, 3.069, 7.579], [0.403, 8.743, 5.58], [2.076, 5.134, 7.94], [9.358, 0.05, 8.791], [3.682, 5.298, 8.162], [0.218, 3.483, 5.387], [10.279, 6.094, 5.697], [7.656, 1.917, 5.46], [5.067, 6.388, 10.685], [7.456, 8.576, 16.043], [8.094, 4.581, 12.402], [2.342, 9.806, 13.274], [0.621, 7.326, 6.32], [4.139, 5.44, 9.713], [6.084, 9.985, 11.209], [4.897, 9.548, 10.202], [9.3, 8.009, 12.065], [2.228, 7.192, 6.11], [2.853, 7.72, 18.702], [4.264, 2.882, 6.271], [7.805, 0.562, 6.325], [8.265, 0.832, 7.87], [8.488, 0.552, 13.624], [2.234, 1.709, 11.866], [7.949, 3.75, 9.824], [6.435, 10.212, 6.321], [4.238, 3.925, 7.528], [4.076, 5.316, 13.457], [4.31, 6.599, 7.409], [1.286, 6.485, 10.233], [3.308, 7.849, 7.119], [0.377, 5.212, 10.754], [1.166, 7.719, 9.196], [9.394, 1.51, 9.591], [7.058, 3.302, 6.008], [9.581, 8.87, 10.849], [4.462, 6.278, 12.196], [5.545, 3.432, 5.392], [0.199, 7.421, 7.905], [6.544, 2.141, 12.12], [1.548, 8.057, 19.582], [4.589, 2.97, 15.406], [4.101, 4.234, 21.815], [0.22, 4.237, 23.289], [5.747, 5.865, 19.207], [8.661, 7.747, 17.616], [5.517, 5.989, 21.332], [2.987, 5.984, 21.527], [2.661, 0.733, 23.337], [9.8, 6.625, 14.545], [6.765, 2.483, 22.915], [6.319, 9.625, 19.346], [8.238, 5.985, 21.527], [6.766, 9.483, 22.915], [1.63, 0.494, 18.946], [0.83, 2.368, 17.131], [6.933, 0.971, 19.662], [7.91, 7.733, 23.339], [5.47, 4.237, 23.287], [5.514, 2.487, 21.33], [0.93, 5.882, 15.679], [1.516, 9.482, 22.916], [6.709, 4.198, 18.623], [9.685, 4.207, 19.61], [1.516, 5.983, 22.917], [4.103, 7.734, 21.816], [9.708, 0.848, 19.708], [7.326, 5.816, 16.18], [1.516, 2.483, 22.915], [0.22, 0.737, 23.288], [5.457, 10.13, 17.626], [9.353, 4.234, 21.815], [9.352, 7.736, 21.815], [0.219, 7.739, 23.291], [0.265, 2.488, 21.331], [4.784, 5.439, 17.455], [1.497, 2.489, 14.499], [0.469, 5.885, 19.24], [6.061, 4.088, 16.51], [2.988, 9.483, 21.527], [4.658, 8.528, 14.949], [7.27, 0.289, 16.629], [7.911, 0.733, 23.338], [1.624, 4.082, 19.252], [0.138, 9.594, 19.148], [4.363, 4.269, 19.74], [2.661, 7.731, 23.34], [2.987, 2.486, 21.526], [6.385, 2.13, 17.175], [8.238, 9.485, 21.527], [2.857, 9.183, 15.093], [2.662, 4.233, 23.34], [2.355, 6.248, 18.244], [9.352, 0.735, 21.814], [4.406, 0.682, 19.735], [5.7, 2.384, 19.172], [10.227, 6.185, 17.372], [4.101, 0.735, 21.814], [5.469, 0.738, 23.288], [0.267, 5.989, 21.332], [8.238, 2.485, 21.525], [5.469, 7.737, 23.29], [3.392, 0.287, 18.059], [0.266, 9.487, 21.331], [7.05, 0.728, 14.486], [2.293, 4.488, 16.47], [6.766, 5.983, 22.916], [5.516, 9.487, 21.332], [4.24, 7.601, 19.583], [9.907, 4.291, 15.232], [7.912, 4.233, 23.339], [0.291, 2.512, 19.17], [6.112, 7.282, 15.25], [4.314, 0.883, 13.326], [8.93, 1.282, 16.596], [8.311, 5.153, 14.276], [4.189, 3.749, 12.873], [2.49, 5.241, 13.87], [1.768, 7.598, 15.379], [2.891, 0.531, 16.074], [8.896, 8.066, 13.887], [10.237, 8.916, 17.353], [9.519, 7.628, 19.606], [6.874, 7.466, 18.827], [5.614, 2.305, 13.802], [7.009, 3.616, 14.732], [10.13, 2.349, 15.502], [2.722, 2.568, 16.086], [8.32, 0.254, 11.986], [3.052, 8.826, 17.541], [3.723, 2.473, 17.905], [2.062, 3.417, 12.82], [7.351, 7.012, 13.708], [8.018, 9.668, 18.256], [3.155, 4.492, 18.238]]}, "run_times": ["melt and quench of 2 cells with the learned potential PET-MAD, 64 runs (167 atoms): 2,105 to 6,058 s each on 4 vCPUs (AMD EPYC, Intel Xeon).", "r²SCAN relaxation, 128 runs (167 atoms): 113 to 1,350 s each on 16 vCPUs (AMD EPYC, Intel Xeon).", "HSE06 single point, 4 runs (167 atoms): 551 to 1,048 s each on 16 vCPUs (Intel Xeon)."]}